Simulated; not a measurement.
{"formula": "PtIn6Ge2O9", "space_group": "Fm-3m", "property": "point defect", "of": {"defect": "Sn on In's site"}, "method": {"name": "HSE06 supercell at one k-point, with the atoms held where r²SCAN left them after a search in PBEsol, and corrected for its size", "program": "VASP 6.6.1, with our DFT code for the band gap and the permittivities, and pydefect 0.10.1 for the correction"}, "notes": ["Charges from +1 to −1 were calculated, in a supercell of 72 atoms whose images lie 10.1 Å apart. There, at one mean-value k-point, away from Γ, VASP relaxed ten defect structures with PBEsol, and then, with r²SCAN, the best at each charge that the defect held. A relaxation stops, often at its first step in the second functional, once it is predicted to gain under 4 meV more in the first or 8 meV in the second, and that gain is counted. One that runs out of steps may have up to 50 meV left. The size correction (after Kumagai and Oba) uses a static permittivity of 18.4.", "Only the nearest neighbours are listed, so longer bonds may be left out.", "In such a compound of Pt, HSE06's gap may be too wide as well as too narrow, and the levels' depths err with it.", "The remaining notes are on the crystal's structure and ground state.", "The gap of an oxide of Zn, Cd, In or tetravalent Sn in r²SCAN is often half the real one."], "caution": "Some of these results are doubtful; see the notes after them.", "structure": {"cell": {"a": 10.1}, "sites": [["Pt", "4a", 0, 0, 0], ["In", "24e", 0.2615, 0, 0], ["Ge", "8c", 0.25, 0.25, 0.25], ["O", "4b", 0.5, 0.5, 0.5], ["O", "32f", 0.3504, 0.3504, 0.3504]], "relaxed_in": "r²SCAN", "starting_structure": "a measured one from the Crystallography Open Database"}, "values": {"host_band_gap_eV": 2.55, "stable_charges": [1, 0], "transition_levels": [{"charges": "+1/0", "above_valence_band_eV": null, "below_conduction_band_eV": null}]}, "ground_state": {"method": "r²SCAN", "program": "our DFT code", "energy_above_hull_meV_per_atom": 0, "magnetic_order": "none"}, "notes_on_the_results": {"notes": ["VASP then ran HSE06 on two of the defect's structures and on the perfect cell, with the atoms held. Those are the states that were stable in r²SCAN or might become so, and the hybrid hasn't tested any other charge. The valence-band top is the perfect cell's highest level, moved by r²SCAN's step from its k-point to the true top, and the gap of 2.5 eV is HSE06's by our DFT code. These values leave out spin–orbit coupling, which narrows the ground state's gap by 0.09 eV.", "A carrier is widely spread in the hybrid. In so small a cell its exchange with itself and the size correction then make its level too deep, so that isn't settled.", "As the Fermi level rises through the gap, the defect's charge goes from +1 to 0. (+1/0) isn't settled, and came out 2.54 eV above the valence-band top and 0.00 eV below the conduction-band bottom. No negative state was found to be stable in the gap.", "Counting from the valence-band top, the study from r²SCAN's energies, in the same gap, has (+1/0) not settled.", "At a charge of +1, it has 5 O at 2.12 to 2.26 Å and 1 Pt at 2.61 Å, where In had 5 O at 2.32 to 2.41 Å and 1 Pt at 2.64 Å. At a charge of 0, with one unpaired electron and 53% of the atoms' spin on one Pt, one In and one Sn, it has 5 O at 2.16 to 2.29 Å and 1 Pt at 2.65 Å, where In had 5 O at 2.32 to 2.41 Å and 1 Pt at 2.64 Å.", "At a charge of 0 a carrier has a wide orbital, which in so small a cell gains up to 0.13 eV too much by exchange with itself, so it may be bound that much less. At a charge of 0 the structure wasn't relaxed in the hybrid, and may spread the electron too far in so polar a crystal, so its level may be deeper.", "At a charge of −1 the extra electrons spread widely from each of the search's usual starting structures that settled in PBEsol, whose conduction band lies too low. So four distorted starting structures were relaxed again at a k-point where that band lies 0.52 eV higher. The lowest structure that kept those electrons localised wasn't the best at that charge back at the usual k-point. A DX centre isn't ruled out."], "on_the_method": {"known_error": "Twenty donors' levels were 0.13 eV from measured ones on average, but the eight deeper than 0.1 eV were 0.3 off and the worst 1.2."}}, "run_times": {"this_property": ["Our DFT code, r²SCAN single point (18 atoms, 4×4×4 k-mesh): 7 s on 4 vCPUs (AMD EPYC 9R45).", "Our DFT code, HSE06 single point with band energies (18 atoms, 4×4×4 k-mesh, bands at 1 k-point): 59 s on 16 vCPUs (AMD EPYC).", "Our DFT code, r²SCAN single point with band energies (18 atoms, 4×4×4 k-mesh, bands at 4 k-points): 13 s on 4 vCPUs (Intel Xeon Platinum 8259CL).", "Our DFT code, r²SCAN DFPT Γ-point phonons, permittivity and Born charges with their ground state (18 atoms, 4×4×4 k-mesh, further k-points of its own for the field's response): 40 s on 16 vCPUs (AMD EPYC).", "pydefect, finite-size charge corrections, 16 runs: 2 to 4 s each on 4 vCPUs, summing to 42 s.", "Its runs, timed or not, include those on the perfect crystal, and the semilocal search for the defect's structures."]}}